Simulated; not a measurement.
{"formula": "CaRuO3", "space_group": "Cmcm", "property": "magnetic ordering temperature, exchange couplings and magnons", "method": {"name": "r²SCAN linear response, with a classical Monte Carlo", "program": "The DFT code and UppASD 6.0.2"}, "notes": ["The spins are turned slightly, with all the electrons free to relax, and the energy is mapped on E = −Σ J e·e over pairs of unit vectors, so a positive J favours parallel spins.", "The Curie–Weiss temperature is much rougher than an ordering temperature, and can have the wrong sign where couplings compete.", "A coupling's neighbours are the number of such pairs that an atom of its first site has, on average.", "With the same couplings, quantum spins S would have mean-field and Curie–Weiss temperatures (S + 1)/S times as large as these classical ones.", "The remaining notes are on the crystal's structure and ground state.", "r²SCAN can choose the wrong magnetic order, or give one to a crystal that really has none."], "caution": "Some of these results are doubtful; see the notes after them.", "values": {"neel_temperature_K": 133, "mean_field_temperature_K": 316, "curie_weiss_temperature_K": -287, "model_keeps_the_order": true, "magnon_bandwidth_meV": 94, "fastest_magnon_speed_km_per_s": 36, "mean_spins_with_what_they_induce_μB": {"Ru": 1.79}, "chief_couplings": [{"pair": "Ru–Ru", "distance_Å": 3.13, "neighbours": 2, "spins": "opposed", "J_meV": -20.9}, {"pair": "Ru–Ru", "distance_Å": 3.64, "neighbours": 2, "spins": "opposed", "J_meV": -17.7}, {"pair": "Ru–Ru", "distance_Å": 4.81, "neighbours": 4, "spins": "parallel", "J_meV": 0.32}, {"pair": "Ru–Ru", "distance_Å": 6.78, "neighbours": 4, "spins": "half opposed", "J_meV": 0.19}]}, "measured": ["Measured on CaRuO3 (perovskite, Pnma): Curie-Weiss temperature -125 K (magnetic susceptibility).", "Measured on CaRuO3 (Pnma): Curie-Weiss temperature -168.5 K (from a modified Curie–Weiss fit, on a polycrystal).", "Measured on CaRuO3 (perovskite, Pnma): Curie-Weiss temperature -138 K.", "Measured: Néel temperature 270 K (post-perovskite)."], "structure": {"cell": {"a": 3.132, "b": 9.772, "c": 7.289}, "sites": [["Ca", "4c", 0, 0.2499, 0.25], ["Ru", "4a", 0, 0, 0], ["O", "4c", 0, 0.929, 0.25], ["O", "8f", 0, 0.3728, 0.5514]], "relaxed_in": "r²SCAN", "starting_structure": "a calculated one from the Alexandria database"}, "ground_state": {"method": "r²SCAN", "program": "dft", "energy_above_hull_meV_per_atom": 0, "magnetic_order": "antiferromagnetic"}, "notes_on_the_results": {"notes": ["In this calculation it is an insulator, with a gap of 0.44 eV. That is judged on a k-mesh, between whose points so narrow a gap may close.", "All of one atom's couplings add up to: Ru +81.7 meV. In such a sum each counts as positive where it favours this order. The model fades them out between 7 and 14 Å, and each sum is of the faded ones, though the chief couplings are given whole. In the model, parallel spins lie 78 meV per spin above this order, with the structure held.", "This order isn't quite stable in the model, but cooling it in UppASD finds nothing that is lower by a thousandth of its energy.", "In one direction its order has next to no stiffness, since its layers or chains are hardly coupled or since couplings cancel, and a lone layer or chain of such spins never quite orders. So the Monte Carlo's figure is only an estimate: the temperature at which the order spreads across the finite sample that was simulated, or across one of its layers. Whether and where the real crystal orders would depend on its anisotropy and on quantum fluctuations, which are left out.", "The magnons are from linear spin-wave theory without anisotropy. The long waves' speed in the slowest direction couldn't be settled.", "The response is on a k-mesh of 144 points, with a smearing of 0.05 eV.", "Moments on 4d and 5d elements, here Ru, often shrink when they're turned far, which this model leaves out.", "The remaining notes are on the crystal's structure and ground state.", "Without a U, the gap in r²SCAN of a compound with moments on an open d shell can be several times too narrow.", "The ground state leaves out spin–orbit coupling, which is strong on Ru, and can change or remove the moments, and with them the order and any gap."]}, "run_times": {"this_property": ["r²SCAN single point (20 atoms, 72 k-points, spin-polarised, light settings): 7 s on 16 vCPUs (AMD EPYC).", "r²SCAN single point with exchange couplings (20 atoms, 144 k-points, spin-polarised): 2.6 min on 16 vCPUs (Intel Xeon).", "UppASD, classical Heisenberg Monte Carlo temperature scan with the model's ground state and spin waves (4 spins and 384 couplings per cell, supercells of some thousands of spins): 4.2 min on 2 vCPUs (AMD EPYC).", "Together these used 52 vCPU-minutes."]}}